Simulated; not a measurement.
{"formula": "La4FeSb2Se10", "space_group": "Pbcm", "property": "a calculation that gave no result", "of": "relaxed structure and ground state", "method": {"name": "PBE", "program": "VASP 6.6.1", "in_general": "The crystal is relaxed with density functional theory in VASP, a plane-wave PAW code, using PBE, a GGA functional, with spin. DFT starts from a learned potential's guess (PET-MAD or PET-OMat) where that lies near the starting structure, and from the starting structure too where the guess goes far. A few collinear magnetic orders are tried wherever a moment survives, and the relaxation keeps the starting symmetry unless such an order lowers it. All this is at 0 K, for perfectly ordered crystals, without zero-point energy, spin–orbit coupling, a Hubbard U or long-range dispersion forces. VASP gives the energies, forces and stresses, and our own optimiser moves the atoms and the cell, with the stress corrected for the finite cutoff."}, "notes": ["Its times may leave out other runs that it had begun."], "structure": {"relaxed_in": null, "starting_structure": "a measured one from the Crystallography Open Database", "before_relaxation": {"space_group": "Pbcm", "cell": {"a": 15.596, "b": 7.869, "c": 13.96}, "sites": [["La", "4c", 0.1208, 0.25, 0], ["La", "4c", 0.6236, 0.25, 0], ["La", "4d", 0.188, 0.6262, 0.25], ["La", "4d", 0.4354, 0.371, 0.25], ["Fe", "4c", 0.3764, 0.25, 0], ["Sb", "4d", 0.034, 0.9507, 0.25], ["Sb", "4d", 0.2842, 0.0493, 0.25], ["Se", "4d", 0.1292, 0.2439, 0.25], ["Se", "4d", 0.3706, 0.7579, 0.25], ["Se", "8e", 0.0444, 0.5813, 0.1029], ["Se", "8e", 0.207, 0.5836, 0.6026], ["Se", "8e", 0.2885, 0.0756, 0.6027], ["Se", "8e", 0.4652, 0.0824, 0.1061]]}}, "notes_on_the_results": {"notes": ["It was stopped before it finished."]}, "run_times": {"this_calculation": ["The learned potential PET-OMat, first guess at the structure, which DFT may not use (68 atoms): 9 s on 4 vCPUs (AMD EPYC).", "VASP, PBE single point (68 atoms, 4 k-points, spin-polarised, light settings): 58 min on 32 vCPUs (AMD EPYC).", "The learned potential PET-OMat, finite-difference Hessian to precondition DFT's relaxation (68 atoms): 19 s on 4 vCPUs (AMD EPYC).", "VASP, PBE relaxation, unfinished (68 atoms, 12 k-points, spin-polarised): 5.0 h on 32 vCPUs (AMD EPYC).", "Together these used 191 vCPU-hours."]}}